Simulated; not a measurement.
{"film": "amorphous In–Zn oxide (In:Zn = 5:1)", "defect": "one added H", "series": "Added H atoms in amorphous In–Zn oxide (In:Zn = 5:1), from site to site", "method": "Plane-wave PAW DFT in our DFT code, at the one k-point (¼, ¼, ¼) and at the film's own fixed lattice. r²SCAN found the structures, with the middle of a smooth cutoff at 330 eV in the searches and then at 540 eV. HSE06, DD-PBE0 and HISS are single points at those structures, at 510 eV. DD-PBE0 has 1/ε∞ = 0.244 of exact exchange, by the film's calculated ε∞, and HISS is a double range-separated hybrid. An even number of electrons was relaxed without spin, and then tested for a lower magnetic state in r²SCAN, but in the hybrids only at saddles with a narrow gap. \"HSE06, relaxed\" is no single point, but has each structure converged again in HSE06. At each charge DFT relaxed starting structures about the site, and for a full shell that stayed there a learned potential proposed more. The lowest form at the site was taken, which needn't be the lowest in the cell. Where hops were searched, it then settled, step by step, into any lower minimum that it reaches with its electrons kept, either over less than 0.2 eV or, if that minimum is no hop away, by a way no higher than its lowest hop. Values are for the settled form unless they say otherwise. H was searched throughout one sphere, of radius 3.5 Å about an O, so its forms lie at different places. At +1 it's a hydroxyl. At −1 it was searched as H⁻ on metal, and separately as a hydroxyl beside two electrons that metals trap within 4.2 Å of the H, and a level takes the lower of those in each method unless it says otherwise. That second search mostly began by drawing two metals together as the O between them made way. It had no learned potential, hops or settling, so how fast its form arises is unknown, and charge 0 wasn't started from it. A formation energy has the Fermi level at the conduction edge, counts O from ½O₂ and H from ½H₂ at rest, and has Kumagai and Oba's correction for a charge's images. A level (q/q′) is the Fermi level at which those charges tie. Levels are counted from the same method's conduction edge in the perfect cell, with its atoms at rest, so a negative one is in the gap and a positive one in the band. That edge is at Γ, from a 2×2×2 mesh. Electrons that spread over more than a quarter of the atoms are the band's, and give no value. Atoms' shares and charges, lengths and harmonic wavenumbers are r²SCAN's. A free energy adds the ideal gas and three modes for each atom that comes or goes, and no other change in the film's vibrations or edges. To see whether the glass itself had relaxed, each full shell's form was undone, with any missing O put back in the best of up to 25 holes. A form one hop away wasn't, and may include such a gain. It's the end of one of the lowest few hops, and others may end lower. In, Ga and Zn count as bonded to O within 2.65, 2.35 and 2.5 Å, and to H within 2.45, 2.2 and 2.25. A bond to O is broken or made if it passes that by 0.15 Å on both sides. Coordinates are in Å from the O, the vacant site, the H or the middle of two H.", "film's_making": "The film is modelled by 7 cubic, periodic and stoichiometric cells of 174 atoms, with no surface and no hydrogen of their own. A learned potential cooled each from a melt, at 30 K/ps from 1,900 to 700 K, at no pressure. Most compositions were cooled more slowly, but those like this one then tend to crystallise. 1 more of this film's cells was dropped for beginning to crystallise. r²SCAN relaxed the cells to zero pressure, though a cube keeps a shear stress of about 1 GPa, and aged them: it put a vacancy (neutral, and +2) or a proton at each O, or a hydride beside each metal atom, relaxed, undid that and relaxed again, and kept any form that was over 0.04 eV lower with no O–O or metal–metal bond. A wider search can still find lower ones. A sputtered or ALD film isn't made so, and its structure may differ.", "known_errors": "At 34 sites r²SCAN's search was repeated with twice the effort and another seed. Of their 60 forms, 49 kept their energy within 0.05 eV. Seven came out lower, by up to 0.4 eV (about 30% of r²SCAN's gap), and four higher, by up to 0.75. Forms in five compositions were relaxed again in cells eight times as large, in r²SCAN at the lower cutoff and with no new search. Some bare vacancies then gave their electrons to the band, and fell by 0.4 to 1.5 eV (30% of r²SCAN's gap or more), so the small cell can hold forms that a film wouldn't. They were all three neutral ones whose filled level lay within 0.3 eV of the conduction edge, three of 13 from there to 0.7, and seven of nine at +1 within 0.6, but none of 13 deeper forms. With electrons kept at the defect, 39 levels moved by 0.05 eV (root mean square; 4% of that gap), and 81 formation energies by 0.06, but 20 others, in which more than five atoms move over 0.5 Å, by 0.18 (15%). At the same structures, 16 r²SCAN levels differed in VASP by 0.04 eV, and 40 formation energies by 0.07 (root mean squares; 3 and 5% of the gap). From each method's conduction edge, 29 levels lay on average 0.57 eV higher in r²SCAN than in the RPA with G₀W₀'s edge, and 0.40 higher in HSE06 (19 and 14% of G₀W₀'s gap). DD-PBE0's and HISS's differed from the RPA's by 2 and 5% of it (root mean squares), though their gaps are 17% wider. Those tests were made before the hydroxyl was searched at −1. With about twice the starts its energy stayed within 0.05 eV at 17 of 24 sites, fell at six, by up to 0.3 eV (about 25% of r²SCAN's gap), and rose at one, by 0.4. A site then also starts from the whole cell's other minima, which lowered about one in eight, by a median of 0.3 eV and up to 1.2. Others may be missed by as much. In cells eight times as large, 20 forms with two electrons trapped beside one H were relaxed again too. Five of the nine whose filled level lay over r²SCAN's conduction edge or within 0.3 eV of it gave them to the band, but none of 11 deeper ones. With their electrons kept, their levels moved by 0.05 eV (root mean square; 3% of r²SCAN's gap). With the hydroxyl, 13 r²SCAN levels differed in VASP by 0.02 eV (2% of the gap), and 11 lay on average 0.57 eV over the RPA's, HSE06's 0.36 over, DD-PBE0's 0.04 under and HISS's 0.06 over (19, 12, 1 and 2% of G₀W₀'s gap). The correction for images puts its whole charge at the H, which by a model of two point charges lowers its level by about 0.02 eV.", "lab_check": "We found no measured thermodynamic level or formation energy of this defect in an amorphous film, so those and their trends with composition are unchecked. r²SCAN and HSE06 make H a shallow donor in crystalline ZnO, In₂O₃ and β-Ga₂O₃, as H or muonium is observed to be, while DD-PBE0 and HISS put its (+1/−1) level 0.3 eV under β-Ga₂O₃'s conduction edge. In dense amorphous InGaZnO₄ each method makes the lowest H⁺ stabler than the lowest H⁻ up to the conduction edge, in all eight cells, and in HSE06 no neutral atom was stable at any of 58 sites, as measured carriers and muons imply. A hydroxyl beside two trapped electrons, which was searched after that check, is stabler than the cell's lowest H⁺ at the edge in one of them in DD-PBE0 and HISS, and in none in r²SCAN or HSE06. With no bar set, H⁻'s filled level there (at the 50 or so sites where it stood out from the valence band) was on average 27% shallower in HSE06 than a measured state that grows with H but may be OH's, and 3 to 6% deeper in HISS and DD-PBE0. Five of hydrogen's harmonic wavenumbers in crystalline ZnO and In₂O₃ were 5.3% from measured ones in r²SCAN (root mean square, with the stretches' anharmonicity taken out), which just misses our bar of 5%. HSE06's gap of amorphous InGaZnO₄ is 21% under measured ones, and DD-PBE0's and HISS's are 8 to 9% over.", "cell": {"atoms": "In60 Zn12 O102", "side_Å": 13.3, "film's_density_g/cm³": 6.63}, "site": "cell 1, site 140, an O that was chosen at random, apart from its cell's others", "cell's_gap_eV": {"r²SCAN": 0.87, "HSE06": 1.89, "DD-PBE0": 2.52, "HISS": 2.82, "HSE06, relaxed": 1.94}, "calculated_static_permittivity_in_the_correction": 15.4, "charges": [{"charge": "+1", "starting_structures": "52, of which 14 went to another place or bonding", "hydrogen_is": "a hydroxyl", "hydrogen": [{"nearest_O_Å": 0.995, "next_O_Å": 1.74, "between_those_O_Å": 2.73, "nearest_O's_metals": "In at 2.20 Å (6 O), In at 2.23 Å (6 O), In at 2.29 Å (6 O)", "Bader_charge_e": 0.61}], "from_the_chosen_site_Å": 3.34, "film's_change": {"furthest_move": "Zn by 0.49 Å", "bonds_made": "1 Zn–O"}, "atoms_within_3.5_Å_xyz": "H 0.00 0.00 0.00; O -0.59 -0.08 0.80; O 1.18 0.19 -1.26; In -2.00 1.60 0.61; In 0.82 0.03 2.52; O 2.12 -1.10 1.18; In -2.05 -1.76 0.25; O -1.57 1.72 -1.53; In 2.74 0.64 -0.02; O -1.47 -1.59 -1.83; In 0.57 -1.38 -2.57; In 0.62 1.91 -2.40; O -0.51 2.98 1.27; O -0.39 -3.14 0.89; O 2.23 1.73 1.77; O -3.45 -0.11 0.26; In 1.77 -2.97 0.34", "H's_wavenumbers_cm⁻¹": [3132, 1138, 1016], "formation_energy_eV": {"r²SCAN": -1.48, "HSE06": -1.34, "DD-PBE0": -1.06, "HISS": -0.98, "HSE06, relaxed": -1.3}, "of_which_the_images'_correction_in_r²SCAN_eV": 0.09, "to_add_for_a_free_energy_eV": {"for its H, against 0.05 bar of H₂": {"100 °C": 0.45}}}, {"charge": "0", "searched_without": "any start from the hydroxyl beside trapped electrons, which with one electron may be a form too, and the lowest", "starting_structures": "2, of which 2 gave electrons to the conduction band", "no_form": "r²SCAN found none here, and the hybrids weren't tried."}, {"charge": "−1", "searched_as": "H⁻ on metal", "starting_structures": "45, of which 23 gave electrons to the conduction band and 4 went to another place or bonding", "hydrogen_is": "H on metal", "hydrogen": [{"nearest_O_Å": 2.49, "its_metals": "Zn at 1.65 Å (3 O), In at 1.90 Å (4 O)", "Bader_charge_e": -0.41}], "from_the_chosen_site_Å": 2.6, "film's_change": {"furthest_move": "O by 1.00 Å", "move_over_0.5_Å": "3 O, 1 In and 1 Zn", "bonds_broken": "2 In–O and 1 Zn–O", "bonds_made": "1 In–O and 1 Zn–O"}, "atoms_within_3.5_Å_xyz": "H 0.00 0.00 0.00; Zn -0.18 -1.60 0.32; In 0.06 0.33 -1.87; O -1.96 -0.04 1.53; O 2.03 -0.09 -1.50; O 1.06 1.29 2.14; O -1.60 1.56 -1.56; O -1.54 -2.15 -0.99; In -0.97 1.67 2.11; O -0.07 -1.91 2.27; Zn 1.36 -0.52 2.71; O 1.33 -2.78 -0.34; In -3.45 -0.39 0.18; O 2.99 -0.75 1.61; O 0.31 -1.29 -3.23; In 3.47 0.42 -0.12", "H's_wavenumbers_cm⁻¹": [1494, 1124, 673], "highest_filled_Kohn–Sham_level_with_over_8%_on_H,_where_near_or_over_the_valence_edge_eV": {"HSE06": -1.54, "DD-PBE0": -2.18, "HISS": -2.36, "HSE06, relaxed": -1.67}, "formation_energy_eV": {"r²SCAN": 1.78, "HSE06": 1.52, "DD-PBE0": 1.24, "HISS": 0.92, "HSE06, relaxed": 1.48}, "of_which_the_images'_correction_in_r²SCAN_eV": 0.06, "a_lower_form_one_hop_away": {"hop": "H moves among the metals", "barrier_in_r²SCAN_eV": 0.55, "formation_energy_eV": {"r²SCAN": 1.46, "HSE06": 1.28, "DD-PBE0": 0.99, "HISS": 0.81, "HSE06, relaxed": 1.25}}, "to_add_for_a_free_energy_eV": {"for its H, against 0.05 bar of H₂": {"100 °C": 0.32}}}, {"charge": "−1", "searched_as": "a hydroxyl beside two trapped electrons", "starting_structures": "97, of which 78 gave electrons to the conduction band, 6 went to another place or bonding and 1 trapped their charge elsewhere in the film", "hydrogen_is": "a hydroxyl", "hydrogen": [{"nearest_O_Å": 1.012, "next_O_Å": 1.64, "between_those_O_Å": 2.64, "nearest_O's_metals": "In at 2.14 Å (5 O), Zn at 2.46 Å (5 O), In at 2.48 Å (6 O), In at 2.52 Å (6 O)", "Bader_charge_e": 0.62}], "trapped_electrons": {"of_the_highest_filled_level": "In with 4 O has 16% (and gains 0.52 e), In with 5 O has 13% (and gains 0.42 e)", "closest_of_those_metals": "In–In at 3.17 Å, against 3.85 in the perfect film"}, "from_the_chosen_site_Å": 1.22, "film's_change": {"furthest_move": "O by 1.62 Å", "move_over_0.5_Å": "1 O and 1 In", "bonds_broken": "1 In–O", "bonds_made": "1 In–O"}, "atoms_within_3.5_Å_xyz": "H 0.00 0.00 0.00; O 0.89 -0.48 0.11; O -1.47 0.73 0.04; In -0.49 -2.31 1.06; In 2.11 1.55 -0.74; In 1.63 -1.68 -1.50; In -1.40 1.32 2.11; O 0.77 1.08 2.53; In -1.06 2.50 -0.96; O 0.47 1.16 -2.65; O -1.28 -0.87 2.49; O -1.78 -2.35 -0.56; O 0.83 2.99 -0.09; Zn 2.47 0.15 1.89; In -3.00 -0.68 -0.77; O 2.89 0.02 -1.95", "H's_wavenumbers_cm⁻¹": [2788, 1175, 1032], "trapped_electrons'_Kohn–Sham_level_eV": {"r²SCAN": 0.29, "HSE06": -0.03, "DD-PBE0": -0.6, "HISS": -0.31, "HSE06, relaxed": -0.41}, "formation_energy_eV": {"r²SCAN": 0.76, "HSE06": 0.79, "DD-PBE0": 0.52, "HISS": 0.84, "HSE06, relaxed": 0.7}, "of_which_the_images'_correction_in_r²SCAN_eV": 0.08, "to_add_for_a_free_energy_eV": {"for its H, against 0.05 bar of H₂": {"100 °C": 0.43}}, "relaxed_at_+1,_in_r²SCAN_at_the_lower_cutoff": {"over_the_form_given_at_+1_eV": 0.92, "film's_furthest_atom_from_its_first_place_Å": 1.27}}], "level_(+1/−1)_from_the_conduction_edge_eV": {"r²SCAN": 1.12, "HSE06": 1.07, "DD-PBE0": 0.79, "HISS": 0.91, "HSE06, relaxed": 1.0}, "that_level_with_each_form_at_−1_eV": {"searched as H⁻ on metal": {"r²SCAN": 1.63, "HSE06": 1.43, "DD-PBE0": 1.15, "HISS": 0.95, "HSE06, relaxed": 1.39}, "searched as a hydroxyl beside two trapped electrons": {"r²SCAN": 1.12, "HSE06": 1.07, "DD-PBE0": 0.79, "HISS": 0.91, "HSE06, relaxed": 1.0}}, "that_level_with_the_lower_forms_one_hop_away_eV": {"r²SCAN": 1.12, "HSE06": 1.07, "DD-PBE0": 0.79, "HISS": 0.9, "HSE06, relaxed": 1.0}, "stable_charge_at_the_conduction_edge,_before_any_hop": {"r²SCAN": "+1", "HSE06": "+1", "DD-PBE0": "+1", "HISS": "+1", "HSE06, relaxed": "+1"}, "those_methods_agree_on_it": true, "notes": ["In the second form at −1, in r²SCAN and HSE06, the highest filled level lies over the conduction edge or within 0.3 eV of it, so in a larger cell the band may take its electrons.", "In the second form at −1, the film doesn't go back once the defect is undone, but in r²SCAN stays 0.52 eV over where it began."], "note_on_the_runs": "A run of rough relaxations has up to four, with the time of all and the steps of the longest.", "run_times": ["rough r²SCAN relaxations of a search, in our DFT code, 30 runs (174 to 175 atoms): 49 to 581 s each on 8 vCPUs (AMD EPYC).", "relaxations with a learned potential, and not DFT, 2 runs (175 atoms): 7 to 8 s each on one shared H100.", "r²SCAN relaxation and single point, in our DFT code, 6 runs (174 to 175 atoms): 222 to 931 s each on 8 vCPUs (AMD EPYC, Intel Xeon).", "single points in HSE06, DD-PBE0, HISS, with the search for lower states, in our DFT code, 3 runs (174 to 175 atoms): 39 to 64 s each on one H200.", "HSE06 relaxation and single point, in our DFT code, 3 runs (174 to 175 atoms): 21 s each on one H200.", "r²SCAN force constants by finite differences, in our DFT code, 3 runs (175 atoms): 237 to 606 s each on 8 vCPUs (AMD EPYC, Intel Xeon).", "the molecule H₂ in each method, in our DFT code (2 atoms): 63 s on one H200.", "rough r²SCAN relaxations of a search, in our DFT code, 27 runs (174 to 175 atoms): 121 to 3,442 s each on 4 vCPUs (AMD EPYC, Intel Xeon).", "single points in HSE06, DD-PBE0, HISS, with the search for lower states, in our DFT code (175 atoms): 794 s on 16 vCPUs (AMD EPYC).", "HSE06 relaxation and single point, in our DFT code (175 atoms): 467 s on 16 vCPUs (AMD EPYC).", "rough r²SCAN relaxations of a search, in our DFT code (174 atoms): 17 s on one H200.", "r²SCAN relaxation and single point, in our DFT code (174 atoms): 19 s on one H200.", "single points in r²SCAN, HSE06, DD-PBE0, HISS, with the search for lower states, in our DFT code (174 atoms): 143 s on one H200.", "single points in HSE06, with the search for lower states, in our DFT code (174 atoms): 45 s on one H200."]}